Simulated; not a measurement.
{"material": "Ti₂N on 6H-SiC(000-1)", "family": "contacts to silicon carbide", "design": {"semiconductor": "6H-SiC", "face": "(000-1)", "contact": "Ti2N"}, "name": "Ti₂N on 6H-SiC(000-1)", "semiconductor": "6H-SiC", "semiconductor_face": "(000-1)", "contact": "Ti2N", "contact_structure": "relaxed from COD 1100031", "contact_space_group": "P4_2/mnm", "spin": "none, so any magnetic order is left out", "terminating_element": null, "segregated_element": null, "method": "Periodic cells of alternating semiconductor and contact, each with two interfaces and its own orientation of the contact, which takes the strain. The learned potential PET-MAD chose each cell's endings and arrangement. Our DFT code then relaxed all but the semiconductor's middle in r²SCAN (PAW, 480 eV). A barrier joins r²SCAN's Fermi level to the bulk's HSE06 band edges through the electrostatic potential in that middle, with spin–orbit coupling in the valence edge. It is the named face's, and the interface energy is the mean of that face's and the opposite one's. The interface energy is against the bulk semiconductor and the strained contact, whose strain energy is the learned potential's, at the chemical potentials given, which are in the middle of any range that is left free, and against the pure element for any added atoms. That with no reservoir has each cell at the potentials that favour it least, of those that the two crystals allow. A relaxation has settled once its forces are under 0.12 eV/Å and the next step promises under 0.03 eV, or once they are under 0.35 eV/Å and two steps have gained under 0.03 eV.", "check_against_measurements": {"summary": "This method failed its comparison with measurements on such contacts. Against 8 published barriers of cleanly laid or reacted contacts on bare 6H-SiC, it was 0.39 eV off (root mean square), and 0.18 eV too high on average. Seven more, on oxygen-covered 3C-SiC, were 0.71 eV too low. Over all 15, the difference between two contacts was 0.51 eV off, which is worse than the 0.41 eV of predicting none, and had the right sign in only 12 of 23 pairs that differ by 0.2 eV or more. Most compounds, and interface energies, are unchecked. The calculated gaps are 0.11 to 0.14 eV under the measured ones in Hara's thesis (Kyoto University). So these values are this method's, and aren't known to be a real contact's.", "properties": {}}, "notes": ["on this polar face the barrier is rough, as the potential's slope in the semiconductor's middle is followed in a straight line to the face", "every interface is clean and at 0 K; the search lets the outer 3 to 4 Å of each crystal mix, which for a reactive metal can take up most or all of the contact, as that may be only 11 Å thick", "the search is short and can miss the lowest arrangement, and the barriers have no image lowering or band bending", "the k-mesh is shifted to leave out the zone's centre, so states at a band's very edge aren't sampled; a negative barrier means that the Fermi level lies in the band, and its size is rough", "VASP supplied the band edges' small steps from the k-mesh to the true extrema, and the spin–orbit shift", "the search could add or remove outer atoms, so the element that meets the contact needn't be the one that usually ends this face"], "electron_barrier_eV": 1.23, "hole_barrier_eV": 1.68, "hse06_band_gap_eV": 2.91, "interface_energy_J_per_m2": 1.95, "interface_energy_with_no_reservoir_J_per_m2": 2.03, "values_are": "means over the cells", "cells_without_a_result": 0, "barrier_standard_error_eV": 0.25, "barrier_standard_error_is": "from these cells' scatter", "chemical_potentials_against_the_elements_eV": {"Si": -0.36, "C": -0.36, "Ti": -1.1, "N": -2.2}, "cells": [{"contact_face": "(210)", "contact_strains_percent": [1.8, -3.4], "area_angstrom2": 65.6, "formula": "C72N24Si72Ti48", "electron_barrier_eV": 0.99, "hole_barrier_eV": 1.92, "interface_energy_J_per_m2": 1.82, "rough_electron_barrier_at_the_opposite_face_eV": 1.0, "k_mesh": [4, 4, 1], "largest_force_eV_per_angstrom": 0.071, "relaxation_settled": true, "thickest_mixed_layer_angstrom": 0.0, "contact_atoms": 72, "contact_atoms_over_3.6_angstrom_from_the_semiconductors": 46, "structure_from_the_learned_potential": {"lattice_angstrom": [[6.153, 0.0, 0.0], [0.0, 10.658, 0.0], [-1.531, 2.433, 36.261]], "species": ["Ti", "Ti", "Ti", "Ti", "N", "N", "Ti", "Ti", "Ti", "Ti", "Ti", "Ti", "Ti", "Ti", "N", "N", "N", "N", "Si", "Si", "Si", "Si", "Si", "Si", "Si", "Si", "C", "C", "C", "C", "C", "C", "C", "C", "Si", "Si", "Si", "Si", "Si", "Si", "Si", "Si", "C", "C", "C", "C", "C", "C", "C", "C", "Si", "Si", "Si", "Si", "Si", "Si", "Si", "Si", "C", "C", "C", "C", "C", "C", "C", "C", "Si", "Si", "Si", "Si", "Si", "Si", "Si", "Si", "C", "C", "C", "C", "C", "C", "C", "C", "Si", "Si", "Si", "Si", "Si", "Si", "Si", "Si", "C", "C", "C", "C", "C", "C", "C", "C", "Si", "Si", "Si", "Si", "Si", "Si", "Si", "Si", "C", "C", "C", "C", "C", "C", "C", "C", "Si", "Si", "Si", "Si", "Si", "Si", "Si", "Si", "C", "C", "C", "C", "C", "C", "C", "C", "Si", "Si", "Si", "Si", "Si", "Si", "Si", "Si", "C", "C", "C", "C", "C", "C", "C", "C", "Si", "Si", "Si", "Si", "Si", "Si", "Si", "Si", "C", "C", "C", "C", "C", "C", "C", "C", "Ti", "Ti", "Ti", "Ti", "Ti", "Ti", "Ti", "Ti", "N", "N", "N", "N", "Ti", "Ti", "Ti", "Ti", "N", "N", "Ti", "Ti", "Ti", "Ti", "N", "N", "Ti", "Ti", "Ti", "Ti", "N", "N", "Ti", "Ti", "Ti", "Ti", "N", "N", "Ti", "Ti", "Ti", "Ti", "N", "N", "Ti", "Ti", "Ti", "Ti", "N", "N", "Ti", "Ti", "Ti", "Ti", "N", "N"], "cartesian_positions_angstrom": [[3.077, 7.268, -14.818], [-0.0, 7.268, -14.818], [1.539, 1.99, -14.756], [4.616, 1.99, -14.756], [4.616, 3.84, -13.762], [1.539, 3.84, -13.762], [4.617, 5.682, -12.777], [1.54, 5.682, -12.777], [0.002, 0.443, -12.909], [3.079, 0.443, -12.909], [4.616, 8.497, -12.805], [1.54, 8.497, -12.805], [3.076, 3.279, -12.448], [-0.001, 3.279, -12.448], [3.078, 7.177, -12.347], [0.001, 7.177, -12.347], [4.617, 10.201, -11.956], [1.54, 10.201, -11.956], [3.078, 7.156, -10.496], [0.001, 7.157, -10.496], [1.537, 4.402, -10.444], [4.614, 4.403, -10.444], [6.152, 1.712, -10.348], [3.075, 1.712, -10.348], [4.616, 9.867, -10.259], [1.54, 9.866, -10.259], [4.616, 6.242, -9.925], [1.538, 6.242, -9.925], [3.076, 3.536, -9.809], [6.152, 3.536, -9.809], [0.001, 8.897, -9.766], [3.078, 8.896, -9.767], [1.537, 0.916, -9.608], [4.614, 0.917, -9.608], [4.615, 6.223, -7.948], [1.539, 6.223, -7.948], [3.076, 3.542, -7.896], [6.153, 3.543, -7.896], [0.001, 8.883, -7.854], [3.077, 8.882, -7.855], [1.539, 0.899, -7.774], [4.615, 0.899, -7.774], [3.077, 5.337, -7.322], [0.0, 5.338, -7.324], [1.539, 7.98, -7.273], [4.616, 7.981, -7.273], [4.615, 2.689, -7.232], [1.538, 2.689, -7.231], [3.077, 10.647, -7.198], [6.154, 10.648, -7.198], [6.154, 5.332, -5.382], [1.54, 7.984, -5.357], [0.001, -0.005, -5.32], [1.539, 2.679, -5.338], [3.078, 5.332, -5.381], [4.616, 7.985, -5.357], [3.078, 10.652, -5.32], [4.616, 2.679, -5.339], [4.616, 6.211, -4.743], [6.154, 8.87, -4.723], [4.616, 0.895, -4.712], [6.154, 3.565, -4.726], [1.539, 6.211, -4.743], [3.078, 8.87, -4.723], [1.539, 0.895, -4.712], [3.077, 3.565, -4.726], [4.615, 6.217, -2.831], [6.153, 8.882, -2.831], [4.615, 0.888, -2.831], [6.153, 3.553, -2.831], [1.538, 6.217, -2.831], [3.077, 8.882, -2.831], [1.538, 0.888, -2.831], [3.077, 3.553, -2.831], [3.077, 7.105, -2.204], [4.615, 9.77, -2.204], [3.077, 1.776, -2.204], [4.615, 4.441, -2.204], [6.153, 7.105, -2.204], [1.538, 9.77, -2.204], [6.153, 1.776, -2.204], [1.538, 4.441, -2.204], [3.077, 7.105, -0.317], [4.615, 9.77, -0.317], [3.077, 1.776, -0.317], [4.615, 4.441, -0.317], [6.153, 7.105, -0.317], [1.538, 9.77, -0.317], [6.153, 1.776, -0.317], [1.538, 4.441, -0.317], [6.153, 5.329, 0.307], [1.538, 7.993, 0.307], [0.0, 0.0, 0.307], [1.538, 2.664, 0.307], [3.077, 5.329, 0.307], [4.615, 7.993, 0.307], [3.077, 10.658, 0.307], [4.615, 2.664, 0.307], [6.153, 5.329, 2.2], [1.538, 7.993, 2.2], [0.0, 0.0, 2.2], [1.538, 2.664, 2.2], [3.077, 5.329, 2.2], [4.615, 7.993, 2.2], [3.077, 10.658, 2.2], [4.615, 2.664, 2.2], [3.077, 7.105, 2.831], [4.615, 9.77, 2.831], [3.077, 1.776, 2.831], [4.615, 4.441, 2.831], [6.153, 7.105, 2.831], [1.538, 9.77, 2.831], [6.153, 1.776, 2.831], [1.538, 4.441, 2.831], [3.077, 7.096, 4.722], [4.615, 9.769, 4.706], [3.076, 1.781, 4.712], [4.615, 4.438, 4.724], [6.154, 7.096, 4.722], [1.538, 9.768, 4.706], [6.153, 1.781, 4.712], [1.538, 4.437, 4.724], [4.615, 6.203, 5.368], [6.153, 8.88, 5.327], [4.615, 0.894, 5.331], [6.153, 3.553, 5.369], [1.538, 6.203, 5.368], [3.077, 8.88, 5.327], [1.538, 0.894, 5.331], [3.077, 3.552, 5.369], [1.538, 0.892, 7.201], [4.615, 0.892, 7.201], [-0.001, 8.872, 7.198], [3.077, 8.872, 7.198], [3.076, 3.561, 7.258], [-0.001, 3.56, 7.258], [4.615, 6.2, 7.26], [1.538, 6.201, 7.26], [3.076, 0.006, 7.805], [-0.0, 0.005, 7.805], [4.615, 7.98, 7.81], [1.539, 7.981, 7.81], [1.538, 2.66, 7.88], [4.614, 2.659, 7.88], [0.0, 5.321, 7.938], [3.076, 5.322, 7.938], [0.002, 0.005, 9.672], [3.078, 0.005, 9.672], [4.618, 8.052, 9.681], [1.541, 8.052, 9.682], [1.539, 2.678, 9.759], [4.616, 2.678, 9.759], [0.002, 5.345, 9.868], [3.079, 5.345, 9.868], [0.003, 8.9, 10.263], [3.08, 8.9, 10.263], [4.617, 0.828, 10.432], [1.54, 0.828, 10.432], [4.618, 6.288, 10.496], [1.541, 6.288, 10.496], [0.001, 3.526, 10.552], [3.078, 3.526, 10.552], [0.007, 7.423, 12.005], [3.084, 7.423, 12.005], [1.542, 2.054, 12.237], [4.619, 2.054, 12.237], [0.007, 10.133, 12.257], [3.084, 10.133, 12.257], [4.622, 4.84, 12.372], [1.545, 4.84, 12.372], [4.62, 8.766, 12.479], [1.543, 8.766, 12.479], [0.004, 1.372, 13.344], [3.08, 1.372, 13.344], [0.005, 3.262, 14.367], [3.082, 3.262, 14.367], [4.619, 8.512, 14.422], [1.542, 8.512, 14.422], [1.543, 4.679, 14.477], [4.619, 4.679, 14.477], [4.622, 0.778, 14.673], [1.545, 0.778, 14.673], [3.082, 6.057, 14.672], [0.005, 6.057, 14.672], [3.081, 7.913, 15.674], [0.004, 7.913, 15.674], [3.083, 9.804, 16.579], [0.006, 9.804, 16.579], [1.544, 4.428, 16.593], [4.62, 4.428, 16.593], [1.544, 0.55, 16.767], [4.621, 0.55, 16.767], [1.544, 7.335, 16.97], [4.621, 7.335, 16.97], [3.084, 1.946, 16.974], [0.007, 1.946, 16.974], [3.082, 3.83, 17.893], [0.006, 3.83, 17.893], [3.084, 5.696, 18.843], [0.007, 5.696, 18.843], [1.544, 10.925, 18.846], [4.621, 10.925, 18.846], [1.545, 7.081, 19.074], [4.622, 7.081, 19.074], [1.546, 3.25, 19.192], [4.623, 3.25, 19.192], [3.084, 8.474, 19.241], [0.008, 8.474, 19.241], [3.083, 10.344, 20.137], [0.006, 10.344, 20.137], [3.085, 1.583, 21.012], [0.008, 1.583, 21.012], [1.547, 6.871, 21.19], [4.624, 6.871, 21.19], [1.546, 3.009, 21.262], [4.623, 3.008, 21.262]]}, "structure_relaxed_in_r2scan": {"lattice_angstrom": [[6.153, 0.0, 0.0], [0.0, 10.658, 0.0], [-1.533, 2.212, 36.289]], "species": ["Ti", "Ti", "Ti", "Ti", "N", "N", "Ti", "Ti", "Ti", "Ti", "Ti", "Ti", "Ti", "Ti", "N", "N", "N", "N", "Si", "Si", "Si", "Si", "Si", "Si", "Si", "Si", "C", "C", "C", "C", "C", "C", "C", "C", "Si", "Si", "Si", "Si", "Si", "Si", "Si", "Si", "C", "C", "C", "C", "C", "C", "C", "C", "Si", "Si", "Si", "Si", "Si", "Si", "Si", "Si", "C", "C", "C", "C", "C", "C", "C", "C", "Si", "Si", "Si", "Si", "Si", "Si", "Si", "Si", "C", "C", "C", "C", "C", "C", "C", "C", "Si", "Si", "Si", "Si", "Si", "Si", "Si", "Si", "C", "C", "C", "C", "C", "C", "C", "C", "Si", "Si", "Si", "Si", "Si", "Si", "Si", "Si", "C", "C", "C", "C", "C", "C", "C", "C", "Si", "Si", "Si", "Si", "Si", "Si", "Si", "Si", "C", "C", "C", "C", "C", "C", "C", "C", "Si", "Si", "Si", "Si", "Si", "Si", "Si", "Si", "C", "C", "C", "C", "C", "C", "C", "C", "Si", "Si", "Si", "Si", "Si", "Si", "Si", "Si", "C", "C", "C", "C", "C", "C", "C", "C", "Ti", "Ti", "Ti", "Ti", "Ti", "Ti", "Ti", "Ti", "N", "N", "N", "N", "Ti", "Ti", "Ti", "Ti", "N", "N", "Ti", "Ti", "Ti", "Ti", "N", "N", "Ti", "Ti", "Ti", "Ti", "N", "N", "Ti", "Ti", "Ti", "Ti", "N", "N", "Ti", "Ti", "Ti", "Ti", "N", "N", "Ti", "Ti", "Ti", "Ti", "N", "N", "Ti", "Ti", "Ti", "Ti", "N", "N"], "cartesian_positions_angstrom": [[3.077, 7.374, -14.83], [0.0, 7.374, -14.83], [1.538, 1.95, -14.782], [4.615, 1.95, -14.782], [4.615, 3.779, -13.86], [1.538, 3.779, -13.86], [4.615, 5.641, -13.041], [1.538, 5.641, -13.041], [0.0, 0.416, -12.925], [3.077, 0.416, -12.925], [4.615, 8.404, -12.699], [1.538, 8.404, -12.699], [3.077, 3.245, -12.572], [-0.0, 3.245, -12.572], [3.076, 7.125, -12.313], [-0.0, 7.125, -12.313], [4.615, 10.163, -12.006], [1.538, 10.163, -12.006], [3.077, 7.125, -10.463], [0.0, 7.125, -10.463], [1.538, 4.418, -10.494], [4.615, 4.418, -10.494], [6.153, 1.718, -10.394], [3.077, 1.719, -10.394], [4.615, 9.858, -10.272], [1.538, 9.858, -10.272], [4.615, 6.233, -9.854], [1.538, 6.233, -9.854], [3.077, 3.543, -9.804], [6.154, 3.543, -9.804], [0.0, 8.893, -9.766], [3.077, 8.893, -9.766], [1.538, 0.912, -9.633], [4.615, 0.912, -9.633], [4.615, 6.219, -7.925], [1.538, 6.219, -7.925], [3.077, 3.545, -7.907], [6.154, 3.546, -7.908], [0.0, 8.884, -7.86], [3.077, 8.884, -7.86], [1.538, 0.901, -7.802], [4.615, 0.901, -7.802], [3.077, 5.332, -7.294], [0.0, 5.332, -7.293], [1.538, 7.985, -7.257], [4.615, 7.985, -7.257], [4.615, 2.684, -7.233], [1.538, 2.684, -7.233], [3.077, 10.65, -7.202], [6.153, 10.651, -7.202], [6.153, 5.331, -5.376], [1.538, 7.987, -5.358], [0.0, -0.005, -5.33], [1.538, 2.676, -5.347], [3.077, 5.331, -5.377], [4.615, 7.987, -5.358], [3.077, 10.654, -5.33], [4.615, 2.676, -5.347], [4.615, 6.214, -4.731], [6.153, 8.874, -4.715], [4.615, 0.894, -4.71], [6.153, 3.562, -4.718], [1.538, 6.214, -4.731], [3.077, 8.874, -4.715], [1.538, 0.894, -4.71], [3.077, 3.562, -4.718], [4.615, 6.217, -2.831], [6.153, 8.882, -2.831], [4.615, 0.888, -2.831], [6.153, 3.553, -2.831], [1.538, 6.217, -2.831], [3.077, 8.882, -2.831], [1.538, 0.888, -2.831], [3.077, 3.553, -2.831], [3.077, 7.105, -2.204], [4.615, 9.77, -2.204], [3.077, 1.776, -2.204], [4.615, 4.441, -2.204], [6.153, 7.105, -2.204], [1.538, 9.77, -2.204], [6.153, 1.776, -2.204], [1.538, 4.441, -2.204], [3.077, 7.105, -0.317], [4.615, 9.77, -0.317], [3.077, 1.776, -0.317], [4.615, 4.441, -0.317], [6.153, 7.105, -0.317], [1.538, 9.77, -0.317], [6.153, 1.776, -0.317], [1.538, 4.441, -0.317], [6.153, 5.329, 0.307], [1.538, 7.993, 0.307], [0.0, 0.0, 0.307], [1.538, 2.664, 0.307], [3.077, 5.329, 0.307], [4.615, 7.993, 0.307], [3.077, 10.658, 0.307], [4.615, 2.664, 0.307], [6.153, 5.329, 2.2], [1.538, 7.993, 2.2], [0.0, 0.0, 2.2], [1.538, 2.664, 2.2], [3.077, 5.329, 2.2], [4.615, 7.993, 2.2], [3.077, 10.658, 2.2], [4.615, 2.664, 2.2], [3.077, 7.105, 2.831], [4.615, 9.77, 2.831], [3.077, 1.776, 2.831], [4.615, 4.441, 2.831], [6.153, 7.105, 2.831], [1.538, 9.77, 2.831], [6.153, 1.776, 2.831], [1.538, 4.441, 2.831], [3.077, 7.107, 4.727], [4.616, 9.779, 4.712], [3.077, 1.79, 4.716], [4.615, 4.45, 4.725], [6.154, 7.107, 4.727], [1.539, 9.779, 4.712], [6.154, 1.791, 4.716], [1.539, 4.45, 4.725], [4.616, 6.215, 5.367], [6.154, 8.89, 5.332], [4.616, 0.904, 5.331], [6.154, 3.566, 5.361], [1.539, 6.216, 5.367], [3.077, 8.889, 5.332], [1.539, 0.905, 5.331], [3.077, 3.566, 5.361], [1.54, 0.909, 7.211], [4.616, 0.909, 7.211], [0.002, 8.894, 7.214], [3.078, 8.894, 7.214], [3.078, 3.584, 7.259], [0.001, 3.585, 7.259], [4.616, 6.222, 7.27], [1.54, 6.222, 7.27], [3.078, 0.024, 7.81], [0.001, 0.024, 7.81], [4.617, 8.002, 7.823], [1.54, 8.002, 7.823], [1.539, 2.684, 7.866], [4.616, 2.685, 7.866], [0.001, 5.346, 7.938], [3.078, 5.345, 7.938], [0.002, 0.047, 9.694], [3.078, 0.047, 9.694], [4.618, 8.084, 9.701], [1.541, 8.084, 9.701], [1.539, 2.701, 9.75], [4.616, 2.701, 9.75], [0.002, 5.369, 9.887], [3.079, 5.369, 9.887], [0.003, 8.944, 10.273], [3.079, 8.944, 10.273], [4.617, 0.887, 10.394], [1.54, 0.887, 10.394], [4.617, 6.317, 10.508], [1.541, 6.317, 10.508], [0.001, 3.557, 10.524], [3.078, 3.557, 10.524], [0.004, 7.48, 11.994], [3.08, 7.48, 11.994], [1.544, 2.116, 12.224], [4.62, 2.116, 12.224], [0.005, 10.144, 12.329], [3.081, 10.144, 12.329], [4.62, 4.958, 12.451], [1.543, 4.958, 12.451], [4.619, 8.82, 12.502], [1.542, 8.82, 12.502], [0.005, 1.421, 13.338], [3.082, 1.421, 13.338], [0.006, 3.323, 14.328], [3.082, 3.323, 14.328], [4.62, 8.432, 14.425], [1.543, 8.432, 14.425], [1.544, 4.676, 14.538], [4.62, 4.676, 14.538], [4.62, 0.873, 14.696], [1.544, 0.873, 14.696], [3.082, 6.034, 14.796], [0.005, 6.034, 14.796], [3.082, 7.903, 15.697], [0.005, 7.903, 15.697], [3.082, 9.8, 16.502], [0.006, 9.8, 16.502], [1.544, 4.272, 16.603], [4.62, 4.272, 16.603], [1.544, 0.495, 16.767], [4.62, 0.495, 16.767], [1.544, 7.383, 17.003], [4.62, 7.383, 17.003], [3.082, 1.838, 17.078], [0.005, 1.838, 17.078], [3.082, 3.728, 17.911], [0.006, 3.728, 17.911], [3.082, 5.615, 18.752], [0.006, 5.615, 18.752], [1.544, 10.714, 18.818], [4.621, 10.714, 18.818], [1.544, 6.952, 19.056], [4.621, 6.952, 19.056], [1.544, 3.182, 19.213], [4.621, 3.182, 19.213], [3.082, 8.31, 19.334], [0.006, 8.31, 19.334], [3.082, 10.175, 20.143], [0.006, 10.175, 20.143], [3.082, 1.406, 20.944], [0.006, 1.406, 20.944], [1.544, 6.579, 21.125], [4.621, 6.579, 21.125], [1.544, 2.777, 21.282], [4.621, 2.777, 21.282]]}}, {"contact_face": "(111)", "contact_strains_percent": [6.5, -4.4], "area_angstrom2": 65.6, "formula": "C68N24Si64Ti48", "electron_barrier_eV": 1.48, "hole_barrier_eV": 1.43, "interface_energy_J_per_m2": 2.07, "rough_electron_barrier_at_the_opposite_face_eV": 0.95, "k_mesh": [4, 4, 1], "largest_force_eV_per_angstrom": 0.085, "relaxation_settled": true, "thickest_mixed_layer_angstrom": 0.7, "contact_atoms": 72, "contact_atoms_over_3.6_angstrom_from_the_semiconductors": 41, "structure_from_the_learned_potential": {"lattice_angstrom": [[-3.077, 5.329, 0.0], [-7.692, -7.993, 0.0], [2.406, -0.372, 34.207]], "species": ["Ti", "Ti", "Ti", "Ti", "N", "N", "Ti", "Ti", "Ti", "Ti", "N", "N", "Ti", "Ti", "Ti", "Ti", "N", "N", "Ti", "Ti", "Ti", "Ti", "C", "C", "C", "C", "N", "Si", "Si", "C", "C", "Si", "Si", "Si", "Si", "Si", "C", "C", "C", "C", "C", "C", "Si", "Si", "Si", "Si", "Si", "Si", "Si", "Si", "Si", "C", "C", "C", "C", "C", "C", "C", "C", "Si", "Si", "Si", "Si", "Si", "Si", "Si", "Si", "C", "C", "C", "C", "C", "C", "C", "C", "Si", "Si", "Si", "Si", "Si", "Si", "Si", "Si", "C", "C", "C", "C", "C", "C", "C", "C", "Si", "Si", "Si", "Si", "Si", "Si", "Si", "Si", "C", "C", "C", "C", "C", "C", "C", "C", "Si", "Si", "Si", "Si", "Si", "Si", "Si", "Si", "C", "C", "C", "C", "C", "C", "C", "C", "Si", "Si", "Si", "Si", "Si", "Si", "Si", "Si", "C", "C", "C", "C", "C", "C", "C", "C", "Si", "Si", "Si", "Si", "Si", "Si", "Si", "Si", "C", "C", "C", "C", "C", "C", "C", "C", "Ti", "Ti", "Ti", "Ti", "Ti", "Ti", "Ti", "N", "N", "Ti", "N", "N", "N", "Ti", "Ti", "Ti", "Ti", "N", "N", "Ti", "Ti", "Ti", "Ti", "N", "N", "Ti", "Ti", "Ti", "Ti", "N", "N", "Ti", "Ti", "Ti", "Ti", "N", "N", "Ti", "Ti", "Ti", "Ti", "N", "N", "Ti", "Ti", "Ti", "Ti", "N", "N"], "cartesian_positions_angstrom": [[-7.147, -0.604, -12.97], [-3.332, 3.392, -13.044], [-1.792, 0.697, -13.005], [-5.575, -3.254, -12.981], [-9.03, -5.207, -12.847], [-6.664, 1.467, -12.73], [-7.004, -5.787, -12.702], [-4.635, 0.857, -12.524], [-8.563, -3.128, -12.579], [-3.131, -1.768, -12.49], [-6.907, -2.237, -11.801], [-1.491, -0.872, -11.671], [-9.123, -5.431, -10.852], [-6.712, 1.409, -10.665], [-5.323, -1.292, -10.702], [-7.709, -7.852, -10.771], [-7.19, -5.922, -10.708], [-4.801, 0.788, -9.951], [-8.29, -1.267, -10.325], [-6.783, -3.872, -10.324], [-4.331, 2.922, -10.25], [-2.84, 0.089, -10.212], [-3.348, -1.923, -10.0], [-8.997, -3.454, -10.152], [-2.536, 3.833, -9.661], [-5.026, -4.679, -9.592], [-6.523, -1.986, -9.389], [-3.164, -1.83, -8.071], [-1.474, 0.914, -8.029], [-4.603, 2.667, -7.502], [-3.102, -0.008, -7.489], [-2.956, 3.616, -7.867], [-4.691, -4.477, -7.826], [-6.223, -1.818, -7.735], [-7.636, -4.405, -7.792], [-4.698, 0.85, -8.053], [-4.63, -2.678, -7.243], [-1.5, 2.648, -7.242], [0.008, 0.03, -7.24], [-6.169, 0.001, -7.262], [-6.163, -5.331, -7.087], [-7.721, -2.673, -7.079], [-9.179, -1.738, -7.8], [-7.707, -2.67, -5.255], [-6.147, 0.01, -5.358], [-4.611, 2.667, -5.446], [-6.157, -5.33, -5.261], [-4.605, -2.664, -5.354], [-3.076, 0.003, -5.456], [-9.218, -5.341, -5.352], [-0.005, 0.014, -5.35], [-9.247, -1.78, -4.673], [-4.6, -4.433, -4.704], [-3.059, -1.767, -4.785], [-7.703, -4.45, -4.674], [-6.141, -1.768, -4.71], [-4.6, 0.899, -4.785], [-3.084, 3.546, -4.764], [-1.557, 0.877, -4.747], [-9.23, -1.776, -2.831], [-4.615, -4.441, -2.831], [-3.077, -1.776, -2.831], [-7.692, -4.441, -2.831], [-6.153, -1.776, -2.831], [-4.615, 0.888, -2.831], [-3.077, 3.553, -2.831], [-1.538, 0.888, -2.831], [-7.692, -6.217, -2.204], [-6.153, -3.553, -2.204], [-4.615, -0.888, -2.204], [-9.23, -3.553, -2.204], [-7.692, -0.888, -2.204], [-6.153, 1.776, -2.204], [-1.538, -0.888, -2.204], [-3.077, 1.776, -2.204], [-7.692, -6.217, -0.317], [-6.153, -3.553, -0.317], [-4.615, -0.888, -0.317], [-9.23, -3.553, -0.317], [-7.692, -0.888, -0.317], [-6.153, 1.776, -0.317], [-1.538, -0.888, -0.317], [-3.077, 1.776, -0.317], [-7.692, -2.664, 0.307], [-6.153, 0.0, 0.307], [-4.615, 2.664, 0.307], [-6.153, -5.329, 0.307], [-4.615, -2.664, 0.307], [-3.077, 0.0, 0.307], [-9.23, -5.329, 0.307], [0.0, 0.0, 0.307], [-7.692, -2.664, 2.2], [-6.153, 0.0, 2.2], [-4.615, 2.664, 2.2], [-6.153, -5.329, 2.2], [-4.615, -2.664, 2.2], [-3.077, 0.0, 2.2], [-9.23, -5.329, 2.2], [0.0, 0.0, 2.2], [-7.692, -6.217, 2.831], [-6.153, -3.553, 2.831], [-4.615, -0.888, 2.831], [-9.23, -3.553, 2.831], [-7.692, -0.888, 2.831], [-6.153, 1.776, 2.831], [-1.538, -0.888, 2.831], [-3.077, 1.776, 2.831], [-7.69, -6.219, 4.722], [-6.154, -3.555, 4.72], [-4.613, -0.889, 4.724], [-9.229, -3.554, 4.72], [-7.693, -0.891, 4.722], [-6.151, 1.776, 4.724], [-1.541, -0.892, 4.715], [-3.079, 1.773, 4.716], [-9.232, -1.78, 5.357], [-4.615, -4.443, 5.344], [-3.075, -1.777, 5.355], [-7.693, -4.443, 5.354], [-6.152, -1.779, 5.345], [-4.612, 0.888, 5.355], [-3.078, 3.55, 5.333], [-1.54, 0.884, 5.337], [-3.091, 3.544, 7.212], [-1.552, 0.875, 7.22], [-4.611, -4.442, 7.232], [-6.148, -1.777, 7.232], [-7.696, -4.445, 7.247], [-9.236, -1.786, 7.253], [-3.067, -1.774, 7.253], [-4.607, 0.892, 7.254], [-6.151, -0.002, 7.848], [-6.15, -5.33, 7.853], [-1.566, 2.649, 7.836], [-4.609, -2.667, 7.853], [-7.684, -2.665, 7.858], [-0.028, -0.022, 7.849], [-4.601, 2.671, 7.871], [-3.068, 0.003, 7.876], [-9.237, -5.334, 9.721], [-6.126, -5.326, 9.751], [-6.154, -0.004, 9.748], [-7.652, -2.644, 9.761], [-4.611, -2.673, 9.753], [-3.085, 5.312, 9.746], [-4.593, 2.675, 9.784], [-3.069, 0.006, 9.79], [-9.278, -1.816, 10.299], [-7.738, -4.472, 10.303], [-4.6, 0.917, 10.337], [-3.035, -1.772, 10.355], [-4.581, -4.431, 10.416], [-6.094, -1.748, 10.424], [-1.502, 0.914, 10.491], [-3.039, 3.56, 10.534], [-8.862, -3.395, 12.046], [-7.356, -6.005, 12.05], [-5.105, 0.55, 12.315], [-3.663, -2.006, 12.326], [-2.675, 1.921, 12.28], [-1.297, -0.691, 12.376], [-4.959, -4.668, 12.552], [-6.777, -3.953, 12.551], [-3.248, -0.052, 12.581], [-6.564, -1.986, 12.604], [-8.458, -1.297, 12.602], [-8.917, -5.163, 13.366], [-6.475, 1.616, 13.486], [-7.266, -4.164, 14.462], [-4.888, 2.508, 14.455], [-8.7, -1.536, 14.519], [-3.27, -0.138, 14.54], [-1.293, -0.764, 14.537], [-6.684, -2.102, 14.694], [-2.436, 3.915, 14.729], [-8.52, -6.698, 14.706], [-6.21, -0.006, 14.867], [-4.686, -2.68, 14.892], [-6.982, -5.796, 15.759], [-4.636, 0.906, 15.804], [-1.462, -0.846, 16.664], [-6.848, -2.199, 16.721], [-3.04, 1.784, 16.728], [-5.364, -4.888, 16.699], [-2.569, 3.854, 16.842], [-4.861, -2.807, 16.921], [-9.782, -2.073, 17.068], [-4.385, -0.719, 17.121], [-8.289, -4.76, 17.077], [-5.94, 1.932, 17.13], [-8.189, -1.165, 18.018], [-2.79, 0.166, 18.041], [-2.74, 3.75, 18.929], [-5.021, -2.93, 18.955], [-1.217, 1.054, 18.983], [-6.581, -0.27, 18.963], [-8.441, -4.861, 19.127], [-6.096, 1.808, 19.183], [-7.943, -2.786, 19.319], [-2.554, -1.441, 19.366], [-6.442, -5.462, 19.332], [-4.088, 1.206, 19.424], [-6.331, -1.903, 20.272], [-0.978, -0.573, 20.314]]}, "structure_relaxed_in_r2scan": {"lattice_angstrom": [[-3.077, 5.329, 0.0], [-7.692, -7.993, 0.0], [2.358, -0.472, 34.227]], "species": ["Ti", "Ti", "Ti", "Ti", "N", "N", "Ti", "Ti", "Ti", "Ti", "N", "N", "Ti", "Ti", "Ti", "Ti", "N", "N", "Ti", "Ti", "Ti", "Ti", "C", "C", "C", "C", "N", "Si", "Si", "C", "C", "Si", "Si", "Si", "Si", "Si", "C", "C", "C", "C", "C", "C", "Si", "Si", "Si", "Si", "Si", "Si", "Si", "Si", "Si", "C", "C", "C", "C", "C", "C", "C", "C", "Si", "Si", "Si", "Si", "Si", "Si", "Si", "Si", "C", "C", "C", "C", "C", "C", "C", "C", "Si", "Si", "Si", "Si", "Si", "Si", "Si", "Si", "C", "C", "C", "C", "C", "C", "C", "C", "Si", "Si", "Si", "Si", "Si", "Si", "Si", "Si", "C", "C", "C", "C", "C", "C", "C", "C", "Si", "Si", "Si", "Si", "Si", "Si", "Si", "Si", "C", "C", "C", "C", "C", "C", "C", "C", "Si", "Si", "Si", "Si", "Si", "Si", "Si", "Si", "C", "C", "C", "C", "C", "C", "C", "C", "Si", "Si", "Si", "Si", "Si", "Si", "Si", "Si", "C", "C", "C", "C", "C", "C", "C", "C", "Ti", "Ti", "Ti", "Ti", "Ti", "Ti", "Ti", "N", "N", "Ti", "N", "N", "N", "Ti", "Ti", "Ti", "Ti", "N", "N", "Ti", "Ti", "Ti", "Ti", "N", "N", "Ti", "Ti", "Ti", "Ti", "N", "N", "Ti", "Ti", "Ti", "Ti", "N", "N", "Ti", "Ti", "Ti", "Ti", "N", "N", "Ti", "Ti", "Ti", "Ti", "N", "N"], "cartesian_positions_angstrom": [[-7.179, -0.578, -12.956], [-3.31, 3.441, -13.066], [-1.816, 0.724, -12.99], [-5.544, -3.221, -12.994], [-9.02, -5.178, -12.867], [-6.651, 1.487, -12.778], [-7.017, -5.807, -12.699], [-4.664, 0.862, -12.609], [-8.526, -3.115, -12.599], [-3.105, -1.762, -12.528], [-6.903, -2.22, -11.809], [-1.498, -0.838, -11.678], [-9.095, -5.39, -10.884], [-6.679, 1.415, -10.687], [-5.336, -1.28, -10.721], [-7.738, -7.831, -10.731], [-7.177, -5.904, -10.688], [-4.785, 0.816, -9.89], [-8.309, -1.254, -10.316], [-6.758, -3.872, -10.33], [-4.337, 2.931, -10.329], [-2.858, 0.082, -10.241], [-3.322, -1.911, -9.993], [-9.031, -3.466, -10.164], [-2.57, 3.812, -9.665], [-5.01, -4.646, -9.613], [-6.504, -1.966, -9.42], [-3.148, -1.821, -8.047], [-1.473, 0.894, -8.008], [-4.603, 2.669, -7.454], [-3.093, -0.005, -7.45], [-2.965, 3.6, -7.862], [-4.686, -4.469, -7.837], [-6.213, -1.81, -7.756], [-7.635, -4.398, -7.798], [-4.684, 0.86, -8.025], [-4.622, -2.671, -7.247], [-1.49, 2.646, -7.253], [0.024, 0.022, -7.238], [-6.165, 0.006, -7.263], [-6.164, -5.333, -7.108], [-7.712, -2.671, -7.097], [-9.171, -1.741, -7.819], [-7.704, -2.671, -5.268], [-6.15, 0.009, -5.364], [-4.612, 2.667, -5.432], [-6.161, -5.334, -5.274], [-4.609, -2.665, -5.361], [-3.076, 0.0, -5.436], [-9.213, -5.342, -5.356], [0.004, 0.01, -5.35], [-9.242, -1.782, -4.674], [-4.606, -4.436, -4.707], [-3.065, -1.77, -4.771], [-7.703, -4.45, -4.675], [-6.144, -1.769, -4.71], [-4.603, 0.896, -4.772], [-3.079, 3.544, -4.756], [-1.55, 0.877, -4.744], [-9.23, -1.776, -2.831], [-4.615, -4.441, -2.831], [-3.077, -1.776, -2.831], [-7.692, -4.441, -2.831], [-6.153, -1.776, -2.831], [-4.615, 0.888, -2.831], [-3.077, 3.553, -2.831], [-1.538, 0.888, -2.831], [-7.692, -6.217, -2.204], [-6.153, -3.553, -2.204], [-4.615, -0.888, -2.204], [-9.23, -3.553, -2.204], [-7.692, -0.888, -2.204], [-6.153, 1.776, -2.204], [-1.538, -0.888, -2.204], [-3.077, 1.776, -2.204], [-7.692, -6.217, -0.317], [-6.153, -3.553, -0.317], [-4.615, -0.888, -0.317], [-9.23, -3.553, -0.317], [-7.692, -0.888, -0.317], [-6.153, 1.776, -0.317], [-1.538, -0.888, -0.317], [-3.077, 1.776, -0.317], [-7.692, -2.664, 0.307], [-6.153, 0.0, 0.307], [-4.615, 2.664, 0.307], [-6.153, -5.329, 0.307], [-4.615, -2.664, 0.307], [-3.077, 0.0, 0.307], [-9.23, -5.329, 0.307], [0.0, 0.0, 0.307], [-7.692, -2.664, 2.2], [-6.153, 0.0, 2.2], [-4.615, 2.664, 2.2], [-6.153, -5.329, 2.2], [-4.615, -2.664, 2.2], [-3.077, 0.0, 2.2], [-9.23, -5.329, 2.2], [0.0, 0.0, 2.2], [-7.692, -6.217, 2.831], [-6.153, -3.553, 2.831], [-4.615, -0.888, 2.831], [-9.23, -3.553, 2.831], [-7.692, -0.888, 2.831], [-6.153, 1.776, 2.831], [-1.538, -0.888, 2.831], [-3.077, 1.776, 2.831], [-7.685, -6.215, 4.725], [-6.149, -3.551, 4.722], [-4.608, -0.884, 4.724], [-9.224, -3.55, 4.723], [-7.687, -0.887, 4.724], [-6.146, 1.78, 4.723], [-1.534, -0.887, 4.716], [-3.072, 1.778, 4.717], [-9.223, -1.775, 5.361], [-4.609, -4.437, 5.343], [-3.068, -1.772, 5.35], [-7.685, -4.438, 5.358], [-6.146, -1.774, 5.344], [-4.605, 0.893, 5.351], [-3.07, 3.556, 5.333], [-1.531, 0.89, 5.338], [-3.079, 3.554, 7.215], [-1.538, 0.883, 7.222], [-4.597, -4.432, 7.231], [-6.134, -1.769, 7.233], [-7.684, -4.435, 7.256], [-9.223, -1.778, 7.262], [-3.055, -1.767, 7.245], [-4.595, 0.9, 7.248], [-6.139, 0.007, 7.844], [-6.135, -5.319, 7.866], [-1.552, 2.659, 7.842], [-4.595, -2.657, 7.854], [-7.668, -2.655, 7.876], [-0.012, -0.012, 7.858], [-4.588, 2.682, 7.865], [-3.054, 0.01, 7.867], [-9.228, -5.328, 9.728], [-6.108, -5.316, 9.763], [-6.134, 0.004, 9.741], [-7.632, -2.628, 9.784], [-4.589, -2.656, 9.756], [-3.07, 5.327, 9.76], [-4.589, 2.683, 9.78], [-3.055, 0.014, 9.775], [-9.264, -1.802, 10.322], [-7.73, -4.463, 10.324], [-4.586, 0.923, 10.301], [-3.022, -1.76, 10.357], [-4.559, -4.416, 10.414], [-6.078, -1.738, 10.429], [-1.499, 0.918, 10.489], [-3.035, 3.565, 10.54], [-8.854, -3.414, 12.043], [-7.359, -5.953, 12.055], [-5.088, 0.659, 12.295], [-3.699, -1.953, 12.359], [-2.665, 1.978, 12.293], [-1.336, -0.697, 12.379], [-4.966, -4.627, 12.523], [-6.794, -3.946, 12.565], [-3.246, 0.005, 12.589], [-6.585, -1.981, 12.651], [-8.461, -1.255, 12.619], [-8.91, -5.146, 13.374], [-6.507, 1.635, 13.462], [-7.324, -4.14, 14.491], [-4.954, 2.551, 14.469], [-8.715, -1.497, 14.522], [-3.28, -0.096, 14.534], [-1.316, -0.759, 14.545], [-6.71, -2.087, 14.685], [-2.463, 3.899, 14.731], [-8.528, -6.693, 14.703], [-6.186, -0.005, 14.818], [-4.725, -2.721, 14.889], [-7.009, -5.8, 15.748], [-4.666, 0.897, 15.803], [-1.461, -0.81, 16.66], [-6.854, -2.158, 16.716], [-3.121, 1.78, 16.763], [-5.444, -4.882, 16.729], [-2.597, 3.834, 16.841], [-4.891, -2.821, 16.921], [-9.757, -2.112, 17.006], [-4.371, -0.75, 17.079], [-8.342, -4.84, 17.07], [-6.015, 1.849, 17.116], [-8.222, -1.204, 18.019], [-2.821, 0.132, 18.028], [-2.734, 3.757, 18.928], [-5.028, -2.918, 18.944], [-1.289, 1.004, 19.018], [-6.677, -0.303, 19.006], [-8.471, -4.926, 19.13], [-6.143, 1.746, 19.187], [-7.934, -2.849, 19.288], [-2.53, -1.518, 19.318], [-6.5, -5.577, 19.338], [-4.149, 1.105, 19.417], [-6.374, -1.981, 20.274], [-0.997, -0.652, 20.301]]}}], "notes_on_the_results": {"notes": ["the search could add or remove atoms at the chemical potentials given, as if from a reservoir, and the interface energy includes what that gained; had the two crystals been their only source, with pure elements left over, the same cells would give 2.03 J/m², or less if those elements reacted in turn"]}, "run_times": ["structure search with the learned potential PET-MAD, 2 runs (204 to 216 atoms): 1,037 to 1,047 s each on 16 vCPUs (AMD EPYC).", "r²SCAN relaxation in our DFT code, 2 runs (204 to 216 atoms): 184 to 319 s each on 16 vCPUs (AMD EPYC, Intel Xeon).", "r²SCAN single point in our DFT code (216 atoms): 817 s on 16 vCPUs (AMD EPYC).", "r²SCAN single point in our DFT code (204 atoms): 160 s on 16 vCPUs (AMD EPYC)."]}